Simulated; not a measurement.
{"formula": "C5H6BiCl4N", "space_group": "Cc", "property": "Bader charges", "method": {"name": "r²SCAN+rVV10, with Bader's analysis of the density", "program": "our DFT code", "known_error": "In our tests on over 100 crystals, our DFT code's and VASP's mean charges of an element differed by 0.01 e in the median, and by about 0.3 e at most, in perchlorates, where our DFT code's match a calculation with all the electrons."}, "notes": ["Sites are numbered by element in the order of the structure's list, and are given only where an element's atoms differ by 0.05 e or more.", "A Bader charge is not an oxidation state: in a salt it's usually smaller, and in an alloy it also counts how the atoms share the space.", "Our own script averages the atoms' charges, and gives any maximum of the density on a bond between two like atoms of a non-metal or metalloid to those atoms.", "The values leave out spin–orbit coupling.", "The remaining notes are on the crystal's structure and ground state.", "Without spin–orbit coupling, the gap in r²SCAN+rVV10 of a compound of Pb, Bi or Po can be far wider than the real one, as it is in PbTe and Bi₂Te₃.", "With spin–orbit coupling a gap in r²SCAN+rVV10 is usually too narrow, so it needn't be nearer the real one than the gap without."], "values": {"mean_charges_e": {"N": -1.34, "H": 0.2, "Bi": 1.73, "C": 0.19, "Cl": -0.64}, "charges_of_unlike_sites_e": {"H1": 0.5, "H2": 0.13, "H3": 0.17, "H4": 0.13, "H5": 0.16, "H6": 0.13, "C1": 0.02, "C2": 0.47, "C3": 0.03, "C4": 0.48, "C5": -0.03}, "mean_basin_volumes_Å3": {"N": 13.6, "H": 5.4, "Bi": 20.9, "C": 11.0, "Cl": 33.3}}, "structure": {"cell": {"a": 12.552, "b": 13.019, "c": 7.13, "beta": 118.15}, "sites": [["N", "4a", 0.0233, 0.1662, 0.0009], ["H", "4a", 0.0621, 0.2361, 0.0076], ["H", "4a", 0.0899, 0.0829, 0.5381], ["H", "4a", 0.1804, 0.0916, 0.0551], ["H", "4a", 0.2607, 0.4292, 0.4264], ["H", "4a", 0.3659, 0.2615, 0.4535], ["H", "4a", 0.3746, 0.4076, 0.9662], ["Bi", "4a", 0.4702, 0.0855, 0.9917], ["C", "4a", 0.037, 0.014, 0.5175], ["C", "4a", 0.0888, 0.0807, 0.028], ["C", "4a", 0.353, 0.4283, 0.454], ["C", "4a", 0.4086, 0.3353, 0.4674], ["C", "4a", 0.4174, 0.4814, 0.9776], ["Cl", "4a", 0.1033, 0.4098, 0.9301], ["Cl", "4a", 0.1093, 0.2832, 0.4515], ["Cl", "4a", 0.3275, 0.0729, 0.56], ["Cl", "4a", 0.3263, 0.2183, 0.009]], "relaxed_in": "r²SCAN+rVV10", "starting_structure": "a measured one from the Crystallography Open Database"}, "ground_state": {"method": "r²SCAN+rVV10", "program": "our DFT code", "energy_above_hull_meV_per_atom": 131, "magnetic_order": "none"}, "run_times": {"this_property": ["Our DFT code, r²SCAN+rVV10 single point with Bader charges (34 atoms, 72 k-points): 26 s on 16 vCPUs (AMD EPYC)."]}}